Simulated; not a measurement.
{"formula": "BaLaCo4P4", "space_group": "P4/mmm", "property": "electric field gradients and quadrupole couplings", "method": {"name": "r²SCAN", "program": "dft", "known_error": "In our tests on 74 crystals, none a known magnet or with a U, 83 quadrupole couplings lay typically 10% from the measured ones, but small ones can be far off, and in four salts with nearly degenerate d orbitals Fe's Mössbauer splittings were mostly 1.6 to 3 times too large."}, "notes": ["The gradients are for atoms at rest. Vzz is the tensor's principal value of largest size. A coupling is the size of eQVzz/h, for the isotope's tabulated quadrupole moment Q (Stone, IAEA, INDC(NDS)-0833, 2021). A site's number counts its element's sites in the structure's order.", "The gradients are those of the magnetic state, whose order, uneven filling of the orbitals or slight distortion can give a site a gradient or an asymmetry that the structure's symmetry forbids. Where it makes a site's atoms differ, the largest is given. An NQR line leaves out the hyperfine field of that order, which would split it.", "The remaining notes are on the crystal's structure and ground state.", "r²SCAN puts the magnetic metals Cr, Fe and Co too low in energy beside many of their compounds, so one that has been made can seem unstable, most of all where that element is among its competing phases.", "r²SCAN can give a metal moments that are too large, or that the real one lacks, and can choose the wrong order."], "caution": "Some of these results are doubtful; see the notes after them.", "values": {"sites": {"Ba": {"Vzz_1e21_V_per_m2": -10.8, "asymmetry": 0.0, "isotope": "137Ba", "quadrupole_coupling_size_MHz": 61.9, "highest_NQR_line_MHz": 30.9}, "La": {"Vzz_1e21_V_per_m2": -2.67, "asymmetry": 0.0, "isotope": "139La", "quadrupole_coupling_size_MHz": 13.3, "highest_NQR_line_MHz": 2.85}, "Co": {"Vzz_1e21_V_per_m2": -1.38, "asymmetry": 0.2, "Vzz_axis": "along c", "isotope": "59Co", "quadrupole_coupling_size_MHz": 14.1, "highest_NQR_line_MHz": 3.0}, "P1": {"Vzz_1e21_V_per_m2": 1.55, "asymmetry": 0.0}, "P2": {"Vzz_1e21_V_per_m2": 0.12, "asymmetry": 0.0}}}, "structure": {"cell": {"a": 3.805, "c": 11.701}, "sites": [["Ba", "1a", 0, 0, 0], ["La", "1d", 0.5, 0.5, 0.5], ["Co", "4i", 0, 0.5, 0.2637], ["P", "2g", 0, 0, 0.3576], ["P", "2h", 0.5, 0.5, 0.1693]], "relaxed_in": "r²SCAN", "starting_structure": "a calculated one, made by putting other elements into a structure from the Materials Project or the Crystallography Open Database and relaxing it with the learned potential PET-OMat"}, "ground_state": {"method": "r²SCAN", "program": "dft", "energy_above_hull_meV_per_atom": 6, "magnetic_order": "antiferromagnetic", "kind_of_order_is_decided_in_this_method": false}, "notes_on_the_results": {"notes": ["By Löwdin's projections, Co's d orbitals hold 7.97 electrons, and dxy + dx²−y² − (dxz + dyz)/2 − dz² is −0.19, with z along the axis of Vzz. These counts move charge from anions to cations, so they compare only between sites with like neighbours, and to about 0.03 electron. A positive imbalance makes Vzz more positive, but uneven p orbitals, which aren't counted, often outweigh it.", "At Ba, La, P1 and P2, a coarser mesh of k-points may change the gradient by up to a quarter, or by 0.04 × 10²¹ V/m² where it is small.", "The remaining notes are on the crystal's structure and ground state.", "The magnetic order is undecided, since the lowest states are too close to rank with confidence."]}, "run_times": {"this_property": ["r²SCAN single point with electric field gradients, 2 runs (20 atoms, spin-polarised): 19 s (324 k-points) and 46 s (576 k-points) on 16 vCPUs (AMD EPYC).", "r²SCAN single point (20 atoms, 392 k-points, spin-polarised): 53 s on 16 vCPUs (AMD EPYC).", "Together these used 31 vCPU-minutes."]}}